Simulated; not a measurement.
{"formula": "CrSn2", "space_group": "Fddd", "property": "orbital make-up of the electronic states", "method": {"name": "r²SCAN, with Löwdin's projections of the states", "program": "our DFT code", "known_error": "In our tests on 61 crystals, our DFT code and VASP agreed within 0.05 eV on a centre and 1 point on a share nine times in ten, but another choice of orbitals often changes a share by 10 to 60% of itself, and typically moves a centre by 0.1 eV, or by 0.3 for an early metal's d and 0.7 for a metal's p."}, "notes": ["Our DFT code projects the states on free atoms' orbitals, made orthogonal by Löwdin's method, and our own script averages over energy, so counts and shares are approximate.", "A shell's centre is the mean energy of the middle 80% of its filled states, over all its element's atoms, and its marks are the means around their 10% and 90% points. Its count includes its share of the bonds, so a formally empty shell has one too.", "Energies are from the Fermi level, and states are counted down to −17 eV. A shell may have gaps between its marks, so its centre is a mean and needn't be a level. Weight in a distant band can pull a mark far out, and the centre too.", "Densities of states are of both spins, and are converged to about 5%, except beside narrow peaks and in dips. Those at the Fermi level are averaged over about 0.1 eV, so beside a steep edge they take in its tail.", "The rest of the states lies in shells that aren't named, such as most elements' outer s, or in no orbital, as between the atoms. Most metals' empty p shells aren't projected on, so their neighbours' counts and shares take in part of that weight.", "These states are calculated without spin–orbit coupling, which would split Sn 5p.", "The remaining notes are on the crystal's structure and ground state.", "A real form can lie above another if it is made at high pressure or temperature. DFT can also misrank two forms, as r²SCAN puts rutile above anatase, and hcp Co above bcc.", "r²SCAN puts the magnetic metals Cr, Fe and Co too low in energy beside many of their compounds, so one that has been made can seem unstable, most of all where that element is among its competing phases. r²SCAN puts grey tin, the reference for Sn, about 0.1 eV per atom too far below white tin, the metal (against the real difference in Mehl et al., arXiv:2010.07168). So a metal's formation energy can be about 0.1 eV too high for each Sn atom, as our fit to measured intermetallics also finds, with a wide scatter. That changes its energy above the hull only where elemental Sn is a competing phase.", "r²SCAN can give a metal moments that are too large, or that the real one lacks, and can choose the wrong order.", "r²SCAN's large moments on Cr made several metals' volumes over 5% too large in our tests."], "caution": "The crystal's structure or ground state is in some doubt; see the notes after the results.", "structure": {"origin_choice": 2, "cell": {"a": 5.62, "b": 9.803, "c": 18.782}, "sites": [["Cr", "16g", 0.125, 0.125, 0.2527], ["Sn", "16f", 0.125, 0.2907, 0.125], ["Sn", "16g", 0.125, 0.125, 0.5418]], "relaxed_in": "r²SCAN", "starting_structure": "a measured one from the Crystallography Open Database"}, "values": {"filled_shells": {"Cr 3d": {"electrons_per_atom": 5.1, "centre_eV": -2.15, "lower_mark_eV": -4.2, "upper_mark_eV": -0.8}, "Sn 5s": {"electrons_per_atom": 1.6, "centre_eV": -7.14, "lower_mark_eV": -10.1, "upper_mark_eV": -2.3}, "Sn 5p": {"electrons_per_atom": 2.6, "centre_eV": -3.32, "lower_mark_eV": -8.1, "upper_mark_eV": -0.8}}, "states_at_the_fermi_level_per_eV_per_atom": 0.52, "mean_states_per_eV_per_atom_in_ranges_from_the_fermi_level": {"−1.5 to 0 eV": 0.58, "−0.3 to 0 eV": 0.49, "0 to 0.3 eV": 0.51, "0 to 1.5 eV": 0.58}, "shares_at_the_fermi_level_percent": {"Sn 5p": 46, "Cr 3d": 39, "Sn 5s": 10, "the rest": 5}, "states_at_the_fermi_level_per_eV_per_atom_of_its_element": {"Cr 3d": 0.61, "Sn 5s": 0.077, "Sn 5p": 0.36}}, "ground_state": {"method": "r²SCAN", "program": "our DFT code", "energy_above_hull_meV_per_atom": 119, "magnetic_order": "antiferromagnetic"}, "notes_on_the_results": {"notes": ["Within 1.5 eV of the Fermi level the density of states, per eV and atom and averaged over about 0.1 eV, is highest (0.94) at the lower end of that range. Within 1.5 eV of the Fermi level it is lowest (0.46) at −0.40 eV.", "The remaining notes are on the crystal's structure and ground state.", "Its volume ends 10% larger than in the measured structure from which it began, which is beyond the usual error.", "Another structure of this formula, one built by analogy in space group I4/mcm, lies 41 meV per atom below the crystal.", "In its magnetic order, a distortion strains the crystal by up to 0.9% and shifts atoms by up to 0.09 Å, which is averaged out in the structure that is given."]}, "run_times": {"this_property": ["Our DFT code, r²SCAN single point with density of states (24 atoms, 112 k-points, 672-point k-mesh for the density of states, spin-polarised): 4.9 min on 16 vCPUs (AMD EPYC)."]}}